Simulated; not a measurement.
{"formula": "CsHf2(AsO4)3", "space_group": "R-3c", "property": "effective masses", "method": {"name": "r²SCAN without spin–orbit coupling or phonons, as the bare bands' conductivity masses, averaged over each edge's carriers at 300 K", "program": "The DFT code and BoltzTraP2 26.3.1", "known_error": "We have no test on bands as narrow as its holes', whose masses depend strongly on the functional, and whose real carriers often hop as small polarons, while in our tests the electrons' masses of 12 semiconductors were 8% off HSE06's."}, "notes": ["A carrier's mass is the harmonic mean over directions.", "The distance to the next band is the least at one k-point, among the states within 0.1 eV of the edge.", "A density-of-states mass gives the effective density of states at 300 K, and can lie under the conductivity mass where a band isn't parabolic.", "The remaining notes are on the crystal's structure and ground state.", "The gap in r²SCAN is typically 20 to 30% too narrow, by our tests."], "values": {"electron_mass_mₑ": 0.57, "electron_masses_by_direction_mₑ": {"in the ab plane": 0.59, "along c": 0.54}, "electron_density_of_states_mass_mₑ": 0.55, "effective_density_of_conduction_states_at_300_K_per_cm3": 1e+19, "conduction_bottom_at": "Γ", "distance_to_the_next_conduction_band_eV": 0.63, "hole_mass_mₑ": 11, "hole_masses_by_direction_mₑ": {"in the ab plane": 11, "along c": 10}, "hole_density_of_states_mass_mₑ": 7.2, "effective_density_of_valence_states_at_300_K_per_cm3": 4.9e+20, "valence_top_at": "Γ", "distance_to_the_next_valence_band_eV": 0.0}, "structure": {"cell": {"a": 8.869, "c": 25.742}, "sites": [["Cs", "6b", 0, 0, 0], ["Hf", "12c", 0, 0, 0.1514], ["As", "18e", 0.2763, 0, 0.25], ["O", "36f", 0.0317, 0.1993, 0.8964], ["O", "36f", 0.0751, 0.2136, 0.1995]], "relaxed_in": "r²SCAN", "starting_structure": "a calculated one from the Materials Cloud three-dimensional crystals database, as copied in the data set Massive Atomic Diversity"}, "ground_state": {"method": "r²SCAN", "program": "dft", "energy_above_hull_meV_per_atom": 0, "magnetic_order": "none"}, "notes_on_the_results": {"notes": ["The interpolation failed our checks on a uniform k-mesh of 108 points, so these masses are from one of 320, with any finer points near the band edges."]}, "run_times": {"this_property": ["r²SCAN single point with band energies, 10 runs (36 atoms, 16 k-points): from 11 s (bands at 16 k-points) to 2.3 min (bands at 320 k-points) on 16 vCPUs (AMD EPYC), summing to 10 min.", "BoltzTraP2, band interpolation and Boltzmann transport, 2 runs (36 atoms, 13 bands): 4 s (129 irreducible k-points) and 6 s (597 irreducible k-points) on 4 vCPUs (AMD EPYC).", "Together these used 2.7 vCPU-hours."]}}